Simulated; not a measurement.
{"material": "Ti₃Rh₅ on AlGaN₂(10-10)", "family": "contacts to nitride semiconductors", "design": {"semiconductor": "AlGaN2", "face": "(10-10)", "contact": "Ti3Rh5"}, "name": "Ti₃Rh₅ on AlGaN₂(10-10)", "semiconductor": "AlGaN2", "semiconductor_face": "(10-10)", "contact": "Ti3Rh5", "contact_structure": "relaxed from COD 1523696", "contact_space_group": "Pbam", "spin": "none, so any magnetic order is left out", "terminating_element": null, "segregated_element": null, "method": "Periodic cells of alternating semiconductor and contact, each with two interfaces and its own orientation of the contact, which takes the strain. The learned potential PET-MAD chose each cell's endings and arrangement. Our DFT code then relaxed all but the semiconductor's middle in r²SCAN (PAW, 480 eV). A barrier joins r²SCAN's Fermi level to the bulk's HSE06 band edges through the electrostatic potential in that middle, with spin–orbit coupling in the valence edge. It is the named face's, and the interface energy is the mean of that face's and the opposite one's. The interface energy is against the bulk semiconductor and the strained contact, whose strain energy is the learned potential's, at the chemical potentials given, which are in the middle of any range that is left free, and against the pure element for any added atoms. That with no reservoir has each cell at the potentials that favour it least, of those that the two crystals allow with the difference between the two mixed elements held as given. A relaxation has settled once its forces are under 0.12 eV/Å and the next step promises under 0.03 eV, or once they are under 0.35 eV/Å and two steps have gained under 0.03 eV.", "check_against_measurements": {"summary": "This method failed its comparison with measurements on such contacts. Against published electron barriers of 13 contacts on GaN and AlN, it was 1.16 eV off (root mean square), though studies of n-type and p-type layers differ by more than that among themselves. Within one study, the difference between two contacts was 1.00 eV off, which is worse than the 0.42 eV of predicting none. AlGaN₂, BN, most compounds and interface energies are unchecked. That comparison came before the search was made to favour stoichiometric faces, and a rerun of most of its cases was still worse than predicting none. The calculated gaps of GaN and AlN are 3.15 and 5.61 eV, against a measured 3.43 (Liu et al., MRS Proceedings) and 6.02 (Physical Review B 82, 075208, 2010). So these values are this method's, and aren't known to be a real contact's.", "properties": {}}, "notes": ["with one cell, the barrier is that of the arrangement found, and another search could give a different one", "this face is nonpolar, but the ordered crystal's two sides differ, so the barrier is one side's, and is rough, as the potential's slope in the semiconductor's middle is followed in a straight line to the face", "every interface is clean and at 0 K; the search lets the outer 3 to 4 Å of each crystal mix, which for a reactive metal can take up most or all of the contact, as that may be only 11 Å thick", "the search is short and can miss the lowest arrangement, and the barriers have no image lowering or band bending", "the k-mesh is shifted to leave out the zone's centre, so states at a band's very edge aren't sampled; a negative barrier means that the Fermi level lies in the band, and its size is rough", "VASP supplied the band edges' small steps from the k-mesh to the true extrema, and the spin–orbit shift", "the two mixed elements' chemical potentials differ as the energies of formation of AlN and GaN do, or as nearly as the contact allows", "in choosing the cells, any more or less N than a stoichiometric face has was priced at whichever end of the semiconductor's range of chemical potentials favours it least", "AlGaN₂ is an ordered crystal, which stands for the alloy with equal parts"], "electron_barrier_eV": 2.07, "hole_barrier_eV": 2.12, "hse06_band_gap_eV": 4.18, "interface_energy_J_per_m2": 0.78, "interface_energy_with_no_reservoir_J_per_m2": 1.51, "values_are": "means over the cells", "cells_without_a_result": 0, "barrier_standard_error_eV": 0.27, "barrier_standard_error_is": "from the 0.27 eV by which such a contact's cells usually scatter", "chemical_potentials_against_the_elements_eV": {"Al": -2.6, "Ga": -0.65, "N": -0.65, "Ti": -1.12, "Rh": -0.67}, "cells": [{"contact_face": "(010)", "contact_strains_percent": [2.1, -5.1], "area_angstrom2": 64.1, "formula": "Al36Ga40N77Rh39Ti28", "electron_barrier_eV": 2.07, "hole_barrier_eV": 2.12, "interface_energy_J_per_m2": 0.78, "rough_electron_barrier_at_the_opposite_face_eV": 1.51, "k_mesh": [6, 2, 1], "largest_force_eV_per_angstrom": 0.084, "relaxation_settled": true, "thickest_mixed_layer_angstrom": 0.7, "contact_atoms": 67, "contact_atoms_over_3.6_angstrom_from_the_semiconductors": 43, "structure_from_the_learned_potential": {"lattice_angstrom": [[0.0, 5.098, 0.0], [-12.582, 0.0, 0.0], [-0.515, -1.485, 41.714]], "species": ["Ti", "Ti", "Ti", "Rh", "Rh", "Rh", "Rh", "Rh", "Rh", "Ti", "Ti", "Ti", "Rh", "Rh", "Rh", "Ti", "Ti", "Ti", "Ti", "Ga", "Ga", "N", "N", "Ga", "Ga", "N", "N", "N", "N", "Al", "Al", "N", "N", "Al", "Al", "Ga", "N", "Ga", "Ga", "N", "N", "Ga", "N", "N", "Al", "N", "N", "Al", "Al", "Al", "N", "N", "N", "Ga", "Ga", "N", "N", "Ga", "Ga", "Al", "N", "Al", "N", "Al", "N", "Al", "N", "Ga", "N", "Ga", "N", "Ga", "N", "Ga", "N", "Al", "N", "Al", "N", "Al", "N", "Al", "N", "Ga", "N", "Ga", "N", "Ga", "N", "Ga", "N", "Al", "N", "Al", "N", "Al", "N", "Al", "N", "Ga", "N", "Ga", "N", "Ga", "N", "Ga", "N", "Al", "N", "Al", "N", "Al", "N", "Al", "N", "Ga", "N", "Ga", "N", "Ga", "N", "Ga", "N", "Al", "N", "Al", "N", "Al", "N", "Al", "N", "Ga", "N", "Ga", "N", "Ga", "N", "Ga", "N", "Al", "Al", "N", "N", "Al", "Al", "N", "N", "N", "Ga", "N", "N", "N", "Ga", "Ga", "Ga", "Al", "N", "Al", "Al", "Al", "N", "N", "N", "N", "N", "N", "N", "Ga", "Ga", "Ga", "Ga", "Ti", "Ti", "Ti", "N", "Rh", "Rh", "Rh", "Ti", "Ti", "Ti", "Rh", "Rh", "Rh", "Rh", "Rh", "Rh", "Ti", "Ti", "Ti", "Rh", "Rh", "Rh", "Rh", "Rh", "Rh", "Ti", "Ti", "Ti", "Rh", "Rh", "Rh", "Rh", "Rh", "Rh", "Ti", "Ti", "Ti", "Rh", "Rh", "Rh", "Ti", "Ti", "Ti", "Rh", "Rh", "Rh", "Rh", "Rh", "Rh"], "cartesian_positions_angstrom": [[-11.013, 1.844, -17.877], [-2.626, 1.832, -17.762], [-6.813, 1.83, -17.755], [-11.012, 4.482, -17.582], [-6.767, 4.475, -17.371], [-2.669, 4.474, -17.375], [-0.453, 1.037, -16.489], [-8.992, 1.038, -16.483], [-4.717, 1.021, -16.298], [-8.976, 3.662, -16.36], [-0.465, 3.661, -16.364], [-4.716, 3.572, -16.036], [-11.012, 2.741, -15.268], [-2.313, 2.614, -15.145], [-7.124, 2.616, -15.145], [-11.01, 0.331, -14.35], [-1.683, 0.332, -14.263], [-7.753, 0.334, -14.262], [-4.718, 1.097, -13.905], [-9.284, 2.626, -13.447], [-0.156, 2.626, -13.447], [-0.048, 0.524, -13.201], [-9.387, 0.526, -13.201], [-3.377, 3.352, -13.144], [-6.066, 3.354, -13.142], [-3.197, 0.274, -13.027], [-6.239, 0.278, -13.025], [-0.028, 3.174, -11.526], [-9.411, 3.174, -11.525], [-0.008, 5.07, -11.387], [-9.426, 5.07, -11.386], [-6.282, 3.254, -11.229], [-3.156, 3.253, -11.231], [-3.142, 5.144, -11.157], [-6.293, 5.144, -11.156], [-11.01, 2.516, -10.59], [-11.009, 0.545, -10.509], [-1.539, 2.542, -10.472], [-7.9, 2.542, -10.472], [-1.528, 0.588, -10.415], [-7.909, 0.589, -10.414], [-4.719, 2.57, -10.354], [-4.718, 0.628, -10.331], [-11.01, 3.188, -8.743], [-11.009, 5.09, -8.664], [-1.553, 3.208, -8.652], [-7.884, 3.209, -8.651], [-1.545, 5.101, -8.595], [-7.891, 5.101, -8.594], [-4.718, 5.112, -8.53], [-4.719, 3.227, -8.561], [-9.463, 0.577, -7.726], [-12.556, 0.577, -7.726], [-9.46, 2.543, -7.744], [-12.558, 2.544, -7.744], [-3.121, 0.586, -7.699], [-6.315, 0.586, -7.699], [-6.316, 2.552, -7.703], [-3.121, 2.552, -7.703], [-6.297, 0.008, -5.882], [-6.296, 3.214, -5.899], [-3.138, 0.008, -5.882], [-3.14, 3.214, -5.899], [-12.574, 0.007, -5.901], [-12.577, 3.207, -5.926], [-9.443, 0.007, -5.901], [-9.442, 3.207, -5.926], [-7.864, 2.55, -4.994], [-7.864, 0.584, -4.994], [-4.718, 2.55, -4.994], [-4.718, 0.584, -4.994], [-1.573, 2.55, -4.994], [-1.573, 0.584, -4.994], [-11.009, 2.55, -4.994], [-11.009, 0.584, -4.994], [-4.718, 0.012, -3.178], [-4.718, 3.217, -3.178], [-1.573, 0.012, -3.178], [-1.573, 3.217, -3.178], [-11.009, 0.012, -3.178], [-11.009, 3.217, -3.178], [-7.864, 0.012, -3.178], [-7.864, 3.217, -3.178], [-6.291, 2.55, -2.27], [-6.291, 0.584, -2.27], [-3.145, 2.55, -2.27], [-3.145, 0.584, -2.27], [-12.582, 2.55, -2.27], [-12.582, 0.584, -2.27], [-9.436, 2.55, -2.27], [-9.436, 0.584, -2.27], [-3.145, 0.012, -0.454], [-3.145, 3.217, -0.454], [-12.582, 0.012, -0.454], [-12.582, 3.217, -0.454], [-9.436, 0.012, -0.454], [-9.436, 3.217, -0.454], [-6.291, 0.012, -0.454], [-6.291, 3.217, -0.454], [-4.718, 2.55, 0.454], [-4.718, 0.584, 0.454], [-1.573, 2.55, 0.454], [-1.573, 0.584, 0.454], [-11.009, 2.55, 0.454], [-11.009, 0.584, 0.454], [-7.864, 2.55, 0.454], [-7.864, 0.584, 0.454], [-1.573, 0.012, 2.27], [-1.573, 3.217, 2.27], [-11.009, 0.012, 2.27], [-11.009, 3.217, 2.27], [-7.864, 0.012, 2.27], [-7.864, 3.217, 2.27], [-4.718, 0.012, 2.27], [-4.718, 3.217, 2.27], [-3.145, 2.55, 3.178], [-3.145, 0.584, 3.178], [-12.582, 2.55, 3.178], [-12.582, 0.584, 3.178], [-9.436, 2.55, 3.178], [-9.436, 0.584, 3.178], [-6.291, 2.55, 3.178], [-6.291, 0.584, 3.178], [-12.582, 0.012, 4.994], [-12.582, 3.217, 4.994], [-9.436, 0.012, 4.994], [-9.436, 3.217, 4.994], [-6.291, 0.012, 4.994], [-6.291, 3.217, 4.994], [-3.145, 0.012, 4.994], [-3.145, 3.217, 4.994], [-1.568, 2.549, 5.882], [-1.568, 0.591, 5.877], [-11.009, 2.558, 5.923], [-11.012, 0.587, 5.926], [-7.863, 2.558, 5.923], [-7.862, 0.587, 5.926], [-4.722, 2.549, 5.882], [-4.723, 0.591, 5.876], [-4.732, 5.106, 7.657], [-1.556, 5.106, 7.658], [-1.562, 3.219, 7.698], [-4.728, 3.219, 7.697], [-11.014, 5.118, 7.744], [-7.857, 5.118, 7.743], [-7.857, 3.216, 7.769], [-11.015, 3.215, 7.769], [-3.145, 0.6, 8.497], [-3.145, 2.548, 8.563], [-6.252, 0.588, 8.635], [-0.038, 0.588, 8.636], [-9.436, 0.593, 8.659], [-6.264, 2.555, 8.661], [-0.026, 2.555, 8.661], [-9.435, 2.561, 8.682], [-3.146, 5.086, 10.219], [-3.145, 3.232, 10.352], [-6.172, 5.12, 10.437], [-0.115, 5.119, 10.44], [-9.434, 5.134, 10.468], [-6.21, 3.23, 10.499], [-0.08, 3.228, 10.5], [-9.436, 3.236, 10.532], [-7.774, 0.619, 11.253], [-11.095, 0.62, 11.254], [-1.728, 0.596, 11.348], [-4.563, 0.597, 11.348], [-7.814, 2.665, 11.467], [-11.056, 2.664, 11.467], [-4.63, 2.628, 11.49], [-1.659, 2.629, 11.491], [-3.143, 0.479, 12.784], [-7.578, 0.444, 13.161], [-11.284, 0.444, 13.163], [-9.429, 0.566, 13.509], [-3.143, 3.121, 13.644], [-7.257, 3.077, 13.863], [-11.602, 3.078, 13.863], [-9.428, 2.184, 14.706], [-1.072, 2.085, 14.73], [-5.209, 2.082, 14.738], [-5.242, 4.72, 14.931], [-1.036, 4.721, 14.929], [-9.428, 4.613, 15.222], [-3.14, 1.276, 15.959], [-7.336, 1.26, 16.081], [-11.521, 1.259, 16.075], [-3.142, 3.93, 16.275], [-7.275, 3.893, 16.422], [-11.582, 3.895, 16.411], [-1.086, 2.752, 17.253], [-5.193, 2.741, 17.266], [-9.427, 2.769, 17.327], [-1.065, 0.214, 17.68], [-5.227, 0.202, 17.69], [-9.42, 0.238, 17.782], [-11.543, 1.367, 18.614], [-3.155, 1.365, 18.587], [-7.306, 1.366, 18.637], [-11.538, 3.795, 19.01], [-3.151, 3.798, 18.983], [-7.31, 3.791, 19.036], [-1.072, 2.126, 20.117], [-5.224, 2.118, 20.164], [-9.414, 2.118, 20.136], [-1.073, 4.677, 20.112], [-5.225, 4.664, 20.147], [-9.411, 4.667, 20.153], [-11.538, 0.454, 21.236], [-3.155, 0.451, 21.284], [-7.306, 0.452, 21.304], [-11.533, 2.883, 21.593], [-3.159, 2.884, 21.698], [-7.304, 2.883, 21.713], [-1.057, 4.017, 22.523], [-5.229, 4.047, 22.602], [-9.421, 4.01, 22.538], [-1.074, 1.475, 22.938], [-5.234, 1.502, 23.116], [-9.401, 1.469, 22.946]]}, "structure_relaxed_in_r2scan": {"lattice_angstrom": [[0.0, 5.098, 0.0], [-12.582, 0.0, 0.0], [-0.518, -1.479, 41.677]], "species": ["Ti", "Ti", "Ti", "Rh", "Rh", "Rh", "Rh", "Rh", "Rh", "Ti", "Ti", "Ti", "Rh", "Rh", "Rh", "Ti", "Ti", "Ti", "Ti", "Ga", "Ga", "N", "N", "Ga", "Ga", "N", "N", "N", "N", "Al", "Al", "N", "N", "Al", "Al", "Ga", "N", "Ga", "Ga", "N", "N", "Ga", "N", "N", "Al", "N", "N", "Al", "Al", "Al", "N", "N", "N", "Ga", "Ga", "N", "N", "Ga", "Ga", "Al", "N", "Al", "N", "Al", "N", "Al", "N", "Ga", "N", "Ga", "N", "Ga", "N", "Ga", "N", "Al", "N", "Al", "N", "Al", "N", "Al", "N", "Ga", "N", "Ga", "N", "Ga", "N", "Ga", "N", "Al", "N", "Al", "N", "Al", "N", "Al", "N", "Ga", "N", "Ga", "N", "Ga", "N", "Ga", "N", "Al", "N", "Al", "N", "Al", "N", "Al", "N", "Ga", "N", "Ga", "N", "Ga", "N", "Ga", "N", "Al", "N", "Al", "N", "Al", "N", "Al", "N", "Ga", "N", "Ga", "N", "Ga", "N", "Ga", "N", "Al", "Al", "N", "N", "Al", "Al", "N", "N", "N", "Ga", "N", "N", "N", "Ga", "Ga", "Ga", "Al", "N", "Al", "Al", "Al", "N", "N", "N", "N", "N", "N", "N", "Ga", "Ga", "Ga", "Ga", "Ti", "Ti", "Ti", "N", "Rh", "Rh", "Rh", "Ti", "Ti", "Ti", "Rh", "Rh", "Rh", "Rh", "Rh", "Rh", "Ti", "Ti", "Ti", "Rh", "Rh", "Rh", "Rh", "Rh", "Rh", "Ti", "Ti", "Ti", "Rh", "Rh", "Rh", "Rh", "Rh", "Rh", "Ti", "Ti", "Ti", "Rh", "Rh", "Rh", "Ti", "Ti", "Ti", "Rh", "Rh", "Rh", "Rh", "Rh", "Rh"], "cartesian_positions_angstrom": [[-11.011, 1.871, -17.85], [-2.606, 1.854, -17.787], [-6.831, 1.853, -17.776], [-11.012, 4.514, -17.54], [-6.764, 4.51, -17.358], [-2.672, 4.509, -17.369], [-0.467, 1.032, -16.479], [-8.976, 1.034, -16.475], [-4.716, 1.023, -16.297], [-8.971, 3.65, -16.278], [-0.469, 3.65, -16.283], [-4.716, 3.539, -16.061], [-11.012, 2.684, -15.261], [-2.364, 2.591, -15.154], [-7.074, 2.591, -15.151], [-11.008, 0.344, -14.351], [-1.664, 0.364, -14.242], [-7.773, 0.363, -14.24], [-4.718, 1.062, -13.922], [-9.281, 2.649, -13.462], [-0.156, 2.649, -13.461], [-0.059, 0.55, -13.185], [-9.379, 0.55, -13.184], [-3.33, 3.328, -13.142], [-6.104, 3.328, -13.142], [-3.203, 0.257, -13.031], [-6.232, 0.256, -13.03], [-0.026, 3.19, -11.518], [-9.41, 3.189, -11.518], [-0.01, 5.082, -11.385], [-9.428, 5.081, -11.385], [-6.277, 3.248, -11.225], [-3.159, 3.248, -11.225], [-3.145, 5.138, -11.166], [-6.292, 5.138, -11.166], [-11.009, 2.53, -10.601], [-11.009, 0.563, -10.5], [-1.533, 2.548, -10.477], [-7.904, 2.548, -10.477], [-1.534, 0.595, -10.409], [-7.903, 0.594, -10.409], [-4.718, 2.564, -10.353], [-4.718, 0.623, -10.327], [-11.009, 3.195, -8.737], [-11.009, 5.098, -8.669], [-1.553, 3.21, -8.646], [-7.884, 3.21, -8.646], [-1.547, 5.104, -8.599], [-7.889, 5.104, -8.599], [-4.718, 5.111, -8.535], [-4.718, 3.225, -8.553], [-9.46, 0.58, -7.722], [-12.558, 0.58, -7.722], [-9.462, 2.544, -7.748], [-12.556, 2.545, -7.748], [-3.122, 0.588, -7.695], [-6.314, 0.587, -7.695], [-6.317, 2.551, -7.705], [-3.119, 2.551, -7.705], [-6.297, 0.008, -5.883], [-6.296, 3.214, -5.896], [-3.139, 0.008, -5.883], [-3.14, 3.214, -5.896], [-12.575, 0.008, -5.903], [-12.576, 3.208, -5.924], [-9.443, 0.008, -5.903], [-9.442, 3.208, -5.925], [-7.864, 2.55, -4.994], [-7.864, 0.584, -4.994], [-4.718, 2.55, -4.994], [-4.718, 0.584, -4.994], [-1.573, 2.55, -4.994], [-1.573, 0.584, -4.994], [-11.009, 2.55, -4.994], [-11.009, 0.584, -4.994], [-4.718, 0.012, -3.178], [-4.718, 3.217, -3.178], [-1.573, 0.012, -3.178], [-1.573, 3.217, -3.178], [-11.009, 0.012, -3.178], [-11.009, 3.217, -3.178], [-7.864, 0.012, -3.178], [-7.864, 3.217, -3.178], [-6.291, 2.55, -2.27], [-6.291, 0.584, -2.27], [-3.145, 2.55, -2.27], [-3.145, 0.584, -2.27], [-12.582, 2.55, -2.27], [-12.582, 0.584, -2.27], [-9.436, 2.55, -2.27], [-9.436, 0.584, -2.27], [-3.145, 0.012, -0.454], [-3.145, 3.217, -0.454], [-12.582, 0.012, -0.454], [-12.582, 3.217, -0.454], [-9.436, 0.012, -0.454], [-9.436, 3.217, -0.454], [-6.291, 0.012, -0.454], [-6.291, 3.217, -0.454], [-4.718, 2.55, 0.454], [-4.718, 0.584, 0.454], [-1.573, 2.55, 0.454], [-1.573, 0.584, 0.454], [-11.009, 2.55, 0.454], [-11.009, 0.584, 0.454], [-7.864, 2.55, 0.454], [-7.864, 0.584, 0.454], [-1.573, 0.012, 2.27], [-1.573, 3.217, 2.27], [-11.009, 0.012, 2.27], [-11.009, 3.217, 2.27], [-7.864, 0.012, 2.27], [-7.864, 3.217, 2.27], [-4.718, 0.012, 2.27], [-4.718, 3.217, 2.27], [-3.145, 2.55, 3.178], [-3.145, 0.584, 3.178], [-12.582, 2.55, 3.178], [-12.582, 0.584, 3.178], [-9.436, 2.55, 3.178], [-9.436, 0.584, 3.178], [-6.291, 2.55, 3.178], [-6.291, 0.584, 3.178], [-12.582, 0.012, 4.994], [-12.582, 3.217, 4.994], [-9.436, 0.012, 4.994], [-9.436, 3.217, 4.994], [-6.291, 0.012, 4.994], [-6.291, 3.217, 4.994], [-3.145, 0.012, 4.994], [-3.145, 3.217, 4.994], [-1.568, 2.549, 5.889], [-1.568, 0.592, 5.87], [-11.01, 2.558, 5.93], [-11.01, 0.588, 5.92], [-7.863, 2.558, 5.93], [-7.862, 0.588, 5.92], [-4.722, 2.549, 5.889], [-4.723, 0.592, 5.87], [-4.733, 5.107, 7.662], [-1.557, 5.107, 7.662], [-1.563, 3.219, 7.695], [-4.727, 3.219, 7.695], [-11.014, 5.12, 7.749], [-7.857, 5.12, 7.749], [-7.856, 3.219, 7.768], [-11.015, 3.219, 7.768], [-3.145, 0.601, 8.491], [-3.145, 2.548, 8.578], [-6.254, 0.594, 8.629], [-0.036, 0.594, 8.629], [-9.435, 0.6, 8.655], [-6.261, 2.559, 8.671], [-0.029, 2.559, 8.671], [-9.436, 2.565, 8.691], [-3.144, 5.083, 10.224], [-3.145, 3.231, 10.356], [-6.167, 5.128, 10.448], [-0.121, 5.128, 10.448], [-9.435, 5.146, 10.479], [-6.202, 3.237, 10.499], [-0.087, 3.237, 10.498], [-9.435, 3.247, 10.53], [-7.772, 0.632, 11.255], [-11.097, 0.632, 11.254], [-1.73, 0.608, 11.33], [-4.559, 0.608, 11.329], [-7.81, 2.676, 11.466], [-11.06, 2.676, 11.465], [-4.629, 2.644, 11.524], [-1.661, 2.644, 11.523], [-3.145, 0.512, 12.763], [-7.57, 0.463, 13.162], [-11.294, 0.463, 13.162], [-9.432, 0.612, 13.492], [-3.144, 3.198, 13.632], [-7.26, 3.106, 13.845], [-11.602, 3.112, 13.843], [-9.432, 2.224, 14.641], [-1.077, 2.092, 14.669], [-5.208, 2.084, 14.677], [-5.259, 4.725, 14.911], [-1.026, 4.731, 14.912], [-9.43, 4.64, 15.184], [-3.142, 1.222, 15.91], [-7.341, 1.21, 16.054], [-11.521, 1.215, 16.046], [-3.148, 3.875, 16.248], [-7.283, 3.84, 16.414], [-11.577, 3.848, 16.407], [-1.088, 2.706, 17.184], [-5.195, 2.683, 17.203], [-9.429, 2.714, 17.265], [-1.067, 0.18, 17.66], [-5.229, 0.157, 17.664], [-9.422, 0.201, 17.761], [-11.541, 1.334, 18.595], [-3.16, 1.314, 18.55], [-7.304, 1.329, 18.614], [-11.535, 3.751, 18.99], [-3.151, 3.741, 18.944], [-7.317, 3.744, 19.01], [-1.076, 2.114, 20.091], [-5.222, 2.106, 20.142], [-9.414, 2.121, 20.129], [-1.075, 4.664, 20.078], [-5.223, 4.647, 20.113], [-9.414, 4.671, 20.127], [-11.543, 0.497, 21.224], [-3.152, 0.484, 21.254], [-7.308, 0.491, 21.277], [-11.538, 2.913, 21.589], [-3.158, 2.911, 21.676], [-7.307, 2.916, 21.692], [-1.054, 4.057, 22.487], [-5.23, 4.078, 22.552], [-9.425, 4.049, 22.505], [-1.07, 1.526, 22.955], [-5.238, 1.528, 23.111], [-9.406, 1.52, 22.964]]}}], "notes_on_the_results": {"notes": ["the search could add or remove atoms at the chemical potentials given, as if from a reservoir, and the interface energy includes what that gained; had the two crystals been their only source, with pure elements left over or the alloy's proportions shifted, the same cells would give 1.51 J/m², or less if those elements reacted in turn"]}, "run_times": ["structure search with the learned potential PET-MAD (220 atoms): 1,139 s on 16 vCPUs (AMD EPYC).", "r²SCAN relaxation in our DFT code (220 atoms): 614 s on 16 vCPUs (AMD EPYC).", "r²SCAN single point in our DFT code (220 atoms): 1,545 s on 16 vCPUs (AMD EPYC)."]}